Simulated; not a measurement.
{"material": "amorphous B₂Hf₂O₇ on InAs", "family": "amorphous insulators on silicon, germanium and other cubic channels", "design": {"channel": "InAs", "host": "B", "guest": "Hf", "share": 0.5, "nitrogen": 0}, "what": "one cell of amorphous B₂Hf₂O₇", "formula": "Hf20B20O70", "method": "Quenched from the melt with the learned potential PET-MAD, which also gave the vibrations, and relaxed with its cell in r²SCAN (our DFT code). The gap with vibrations is from one snapshot, so its difference from the gap at rest is noisy. A gap is at Γ. It passes over one filled level for every 20 anions, and up to as many empty ones that are spread over fewer than ten atoms. The optical permittivity is from r²SCAN in VASP.", "check_against_measurements": {"summary": "This method failed its check, against internal photoemission from one group on 12 channels and photoemission from seven groups on silicon. Between channels, a change in the insulator's conduction edge over the channel's valence edge was 0.68 eV off (root mean square), where 0.5 was allowed and predicting no change gives 0.70. A change of insulator was 0.69 eV off for electrons, against 0.64, and 0.87 for holes, against 0.92. Without silica, both were about twice as far off as predicting no change. Against internal photoemission, the conduction edges of insulators other than silica lay 0.5 eV too low on silicon, on average, and 0.5 eV too high on germanium. Barriers for holes were 0.7 eV too high on average, and Al₂O₃'s and HfO₂'s on silicon 0.9 to 2.3 eV too high. Nine of the alloy channels weren't compared, SiGe among them. The channel's gap, which the barrier for electrons subtracts, is unchecked, as are the density, the permittivity and the bonds.", "properties": {}}, "caveats": ["By our own rule, a cell is partly crystallised if its cations' strongest Bragg peak is over half a perfect crystal's. Glassy ones have 0.15 to 0.4 of it, and some lie between.", "The hybrid's gaps of these glasses can miss those of real films by about 2 eV either way. Silica's is 9.9 eV against a measured 8.9 (Afanas'ev and Stesmans, 2000)."], "quench_ps": 14.1, "partly_crystallised": false, "density_g_cm3": 5.459, "optical_permittivity_zz": 2.972, "gap_ev": {"r2scan": 4.958, "hse06": 6.094, "dielectric_dependent_pbe0": 7.719, "dielectric_dependent_pbe0_with_vibrations": 7.094}, "cations": {"B": {"anions_around": 3.05, "median_bond_angstrom": 1.374}, "Hf": {"anions_around": 5.9, "median_bond_angstrom": 2.092}}, "largest_force_left_ev_angstrom": 0.038, "structure_from_learned_potential": {"lattice_angstrom": [[11.467, 0.0, 0.0], [0.0, 11.467, 0.0], [0.0, 0.0, 11.467]], "sites_fractional": [["B", 0.3573, 0.3484, 0.8306], ["O", 0.3911, 0.4992, 0.4601], ["O", 0.2178, 0.3116, 0.2352], ["B", 0.8064, 0.5906, 0.8162], ["O", 0.1221, 0.903, 0.5778], ["O", 0.7222, 0.5945, 0.1973], ["O", 0.1749, 0.7713, 0.1843], ["Hf", 0.8981, 0.0469, 0.0925], ["O", 0.3669, 0.3644, 0.7158], ["O", 0.2866, 0.002, 0.653], ["O", 0.9983, 0.4214, 0.716], ["O", 0.3645, 0.176, 0.2677], ["O", 0.671, 0.4525, 0.0258], ["O", 0.9235, 0.8904, 0.7485], ["Hf", 0.7204, 0.4152, 0.2068], ["B", 0.6721, 0.566, 0.6342], ["Hf", 0.0219, 0.0502, 0.5162], ["O", 0.5519, 0.5725, 0.6121], ["B", 0.6681, 0.3051, 0.5746], ["Hf", 0.3466, 0.6168, 0.9618], ["O", 0.7857, 0.2966, 0.5513], ["B", 0.2793, 0.8093, 0.1534], ["B", 0.9124, 0.3861, 0.7836], ["O", 0.5833, 0.2789, 0.4912], ["Hf", 0.1533, 0.4945, 0.1893], ["O", 0.8324, 0.752, 0.2816], ["O", 0.4937, 0.8031, 0.4479], ["O", 0.4792, 0.0599, 0.7117], ["O", 0.8844, 0.2721, 0.8138], ["Hf", 0.6306, 0.6323, 0.0292], ["Hf", 0.5022, 0.3783, 0.0429], ["O", 0.7407, 0.0655, 0.7343], ["O", 0.9965, 0.1071, 0.6739], ["O", 0.7713, 0.6488, 0.9266], ["B", 0.4172, 0.8933, 0.463], ["B", 0.2393, 0.9219, 0.5777], ["O", 0.9551, 0.9702, 0.9485], ["Hf", 0.9954, 0.7811, 0.6351], ["O", 0.4481, 0.007, 0.4481], ["O", 0.349, 0.2687, 0.0784], ["O", 0.9719, 0.7367, 0.0304], ["Hf", 0.4612, 0.3952, 0.5783], ["B", 0.871, 0.5509, 0.5276], ["O", 0.0256, 0.3902, 0.1249], ["O", 0.9588, 0.9271, 0.2153], ["B", 0.3095, 0.2499, 0.1951], ["B", 0.3939, 0.9788, 0.699], ["Hf", 0.0048, 0.7511, 0.1925], ["Hf", 0.0824, 0.4525, 0.5681], ["O", 0.9305, 0.879, 0.4931], ["B", 0.6448, 0.0638, 0.2168], ["O", 0.5632, 0.3539, 0.2057], ["O", 0.752, 0.0139, 0.1914], ["Hf", 0.8363, 0.9361, 0.3537], ["Hf", 0.6117, 0.9643, 0.7711], ["B", 0.2196, 0.6378, 0.7144], ["O", 0.8047, 0.1381, 0.9667], ["Hf", 0.5038, 0.7095, 0.7258], ["O", 0.8326, 0.3223, 0.1028], ["O", 0.5869, 0.2662, 0.943], ["O", 0.2069, 0.5438, 0.644], ["O", 0.3083, 0.8609, 0.5019], ["O", 0.7008, 0.5856, 0.7458], ["O", 0.3239, 0.0772, 0.0031], ["O", 0.5213, 0.6751, 0.8927], ["O", 0.6235, 0.3604, 0.667], ["O", 0.9118, 0.4444, 0.4823], ["O", 0.5477, 0.0352, 0.1549], ["O", 0.7896, 0.3552, 0.3492], ["O", 0.3879, 0.4347, 0.909], ["O", 0.8367, 0.4628, 0.8431], ["O", 0.7533, 0.5613, 0.5437], ["Hf", 0.8948, 0.0742, 0.8034], ["O", 0.3353, 0.7824, 0.0436], ["O", 0.7353, 0.89, 0.9223], ["Hf", 0.4225, 0.9564, 0.0748], ["Hf", 0.8864, 0.7954, 0.897], ["O", 0.8946, 0.0866, 0.4073], ["O", 0.4215, 0.8653, 0.7315], ["O", 0.5423, 0.9316, 0.9397], ["O", 0.4747, 0.5561, 0.0734], ["O", 0.1601, 0.0915, 0.4217], ["O", 0.323, 0.6461, 0.7828], ["O", 0.1925, 0.4488, 0.4188], ["O", 0.0927, 0.2849, 0.5308], ["O", 0.6255, 0.802, 0.0801], ["O", 0.8982, 0.6668, 0.7711], ["O", 0.6373, 0.1386, 0.3066], ["B", 0.9569, 0.299, 0.1219], ["B", 0.7336, 0.6883, 0.2776], ["O", 0.1374, 0.7223, 0.7189], ["O", 0.6378, 0.8133, 0.6986], ["O", 0.3676, 0.2635, 0.4868], ["O", 0.6738, 0.9009, 0.4063], ["B", 0.604, 0.8074, 0.4004], ["O", 0.3216, 0.2402, 0.8737], ["B", 0.3286, 0.1914, 0.9803], ["B", 0.6377, 0.8739, 0.9876], ["Hf", 0.4887, 0.1596, 0.3921], ["B", 0.8278, 0.3558, 0.4585], ["O", 0.9627, 0.6217, 0.5481], ["O", 0.6365, 0.706, 0.3432], ["O", 0.3021, 0.542, 0.2749], ["O", 0.2105, 0.5546, 0.0394], ["B", 0.3002, 0.5032, 0.3852], ["O", 0.341, 0.8927, 0.2119], ["O", 0.9891, 0.1857, 0.1307], ["Hf", 0.2116, 0.2519, 0.4126], ["Hf", 0.7544, 0.3047, 0.9371], ["O", 0.0321, 0.5938, 0.2543]]}, "structure_after_r2scan": {"lattice_angstrom": [[11.591, -0.047, 0.117], [-0.047, 11.403, 0.461], [0.117, 0.461, 11.311]], "sites_fractional": [["B", 0.365, 0.3495, 0.8445], ["O", 0.3817, 0.4737, 0.451], ["O", 0.2421, 0.3241, 0.2457], ["B", 0.8022, 0.5975, 0.814], ["O", 0.1218, 0.9079, 0.5658], ["O", 0.7113, 0.6007, 0.1947], ["O", 0.1619, 0.7825, 0.1659], ["Hf", 0.8864, 0.0508, 0.0851], ["O", 0.3816, 0.3735, 0.7276], ["O", 0.2948, 0.9993, 0.621], ["O", 0.0071, 0.4418, 0.7277], ["O", 0.3717, 0.1796, 0.3076], ["O", 0.6678, 0.4612, 0.025], ["O", 0.9293, 0.9009, 0.7365], ["Hf", 0.7252, 0.4196, 0.2059], ["B", 0.6793, 0.5604, 0.6294], ["Hf", 0.0094, 0.0487, 0.5098], ["O", 0.5618, 0.5634, 0.6042], ["B", 0.6751, 0.296, 0.5826], ["Hf", 0.3429, 0.6168, 0.9586], ["O", 0.7927, 0.2944, 0.5587], ["B", 0.2747, 0.7972, 0.1462], ["B", 0.9161, 0.399, 0.7879], ["O", 0.5943, 0.2701, 0.4993], ["Hf", 0.1475, 0.4949, 0.2014], ["O", 0.8207, 0.7478, 0.2843], ["O", 0.4951, 0.7718, 0.485], ["O", 0.4974, 0.0559, 0.6284], ["O", 0.8829, 0.2823, 0.8107], ["Hf", 0.6212, 0.639, 0.024], ["Hf", 0.5028, 0.3801, 0.0551], ["O", 0.7375, 0.075, 0.7166], ["O", 0.9832, 0.1272, 0.6527], ["O", 0.7634, 0.6551, 0.9194], ["B", 0.4108, 0.858, 0.4679], ["B", 0.238, 0.9111, 0.5682], ["O", 0.9371, 0.9778, 0.9392], ["Hf", 0.9944, 0.7779, 0.6348], ["O", 0.4373, 0.9671, 0.4241], ["O", 0.3658, 0.2511, 0.0986], ["O", 0.9545, 0.7415, 0.0295], ["Hf", 0.4703, 0.3837, 0.5807], ["B", 0.8823, 0.5484, 0.5272], ["O", 0.0215, 0.3817, 0.1585], ["O", 0.9473, 0.928, 0.2139], ["B", 0.3246, 0.2473, 0.2188], ["B", 0.4053, 0.9782, 0.6555], ["Hf", 0.9958, 0.755, 0.1901], ["Hf", 0.0982, 0.464, 0.5773], ["O", 0.9289, 0.871, 0.4881], ["B", 0.6341, 0.0597, 0.2256], ["O", 0.5723, 0.3542, 0.216], ["O", 0.7433, 0.018, 0.1962], ["Hf", 0.8263, 0.9305, 0.3555], ["Hf", 0.6106, 0.9645, 0.7448], ["B", 0.2267, 0.6497, 0.7059], ["O", 0.7881, 0.1426, 0.9617], ["Hf", 0.5096, 0.7073, 0.7055], ["O", 0.8331, 0.3278, 0.0989], ["O", 0.582, 0.2773, 0.949], ["O", 0.2214, 0.5657, 0.6274], ["O", 0.3027, 0.8277, 0.5156], ["O", 0.7012, 0.5871, 0.7407], ["O", 0.3288, 0.0653, 0.024], ["O", 0.5209, 0.6779, 0.8795], ["O", 0.6297, 0.3461, 0.6765], ["O", 0.9265, 0.442, 0.4898], ["O", 0.5436, 0.0347, 0.1575], ["O", 0.7986, 0.371, 0.3544], ["O", 0.384, 0.4357, 0.9208], ["O", 0.837, 0.4704, 0.846], ["O", 0.7646, 0.5537, 0.5422], ["Hf", 0.8856, 0.0914, 0.7908], ["O", 0.332, 0.7757, 0.0361], ["O", 0.7241, 0.8915, 0.9039], ["Hf", 0.4341, 0.9393, 0.0817], ["Hf", 0.8781, 0.8047, 0.8889], ["O", 0.8797, 0.0821, 0.4032], ["O", 0.4355, 0.8757, 0.7177], ["O", 0.5372, 0.9542, 0.918], ["O", 0.4702, 0.5574, 0.0747], ["O", 0.1344, 0.1343, 0.423], ["O", 0.3281, 0.6554, 0.7729], ["O", 0.1809, 0.4568, 0.4044], ["O", 0.1563, 0.3081, 0.5857], ["O", 0.599, 0.8135, 0.0672], ["O", 0.8941, 0.6759, 0.7653], ["O", 0.6229, 0.1193, 0.3228], ["B", 0.9535, 0.2984, 0.1243], ["B", 0.7225, 0.6851, 0.279], ["O", 0.1377, 0.7232, 0.7209], ["O", 0.6448, 0.8141, 0.6873], ["O", 0.3808, 0.2424, 0.5223], ["O", 0.6691, 0.8795, 0.4243], ["B", 0.6009, 0.7858, 0.4189], ["O", 0.3334, 0.237, 0.8912], ["B", 0.3397, 0.1813, 0.0014], ["B", 0.6247, 0.8865, 0.9683], ["Hf", 0.491, 0.1313, 0.4353], ["B", 0.8373, 0.3609, 0.4647], ["O", 0.9669, 0.6258, 0.5445], ["O", 0.6252, 0.696, 0.3482], ["O", 0.2976, 0.5695, 0.2705], ["O", 0.2063, 0.5534, 0.0416], ["B", 0.2967, 0.51, 0.3761], ["O", 0.3458, 0.8587, 0.215], ["O", 0.9839, 0.1865, 0.1075], ["Hf", 0.232, 0.2695, 0.4381], ["Hf", 0.7473, 0.313, 0.9354], ["O", 0.0252, 0.5957, 0.256]]}, "run_times": ["r²SCAN and HSE06 on the channel's crystal in our DFT code (8 atoms): 52 s on 16 vCPUs (AMD EPYC).", "melt, quench and vibrations of the glass with PET-MAD, 6 runs (110 atoms): 899 to 1,088 s each on 4 vCPUs (Intel Xeon).", "r²SCAN relaxation of the glass in our DFT code, 6 runs (110 atoms): 247 to 1,365 s each on 16 vCPUs (AMD EPYC, Intel Xeon).", "levels of the glass in our DFT code, once with HSE06 and twice with dielectric-dependent PBE0, 6 runs (110 atoms): 320 to 625 s each on 16 vCPUs (AMD EPYC, Intel Xeon).", "melt and quench of the insulator on the channel with PET-MAD, 10 runs (265 atoms): 1,028 to 1,504 s each on 16 vCPUs (AMD EPYC).", "r²SCAN relaxation of the stack in our DFT code, 10 runs (265 atoms): 371 to 854 s each on 16 vCPUs (AMD EPYC, Intel Xeon)."]}